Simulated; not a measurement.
{"material": "amorphous Ta₇₈Y₂₂ oxide", "nominal_atomic_percent": {"O": 69.51, "Ta": 23.78, "Y": 6.71}, "how_its_cells_were_made": "The learned potential PET-MAD-S 1.6 cooled 6 melts of about 98 atoms (starting temperature 4200 to 4400 K) at 93 to 97 K/ps, with its pressure corrected to DFT's, to 45% of their starting temperature, and then to 300 K in a few ps. VASP, in r²SCAN+rVV10 without spin, then relaxed each glass's atoms and volume at 0 K. Springs kept the hot anions from pairing. So fast a quench leaves more disorder than a real glass has, and the composition may really crystallise or unmix.", "cell": "Number 4 of 6. One cell's values scatter about the glass's.", "atoms_in_the_cell": {"O": 69, "Ta": 24, "Y": 6}, "structure": {"method": "A learned potential's quench, last relaxed in r²SCAN+rVV10 by our DFT code.", "cubic_cell_side_angstrom": 10.964, "positions_angstrom": {"O": [[5.27, 9.8, 6.85], [8.37, 8.67, 5.56], [8.94, 2.34, 3.18], [3.79, 8.15, 4.72], [6.77, 3.73, 3.89], [6.21, 6.28, 5.04], [6.01, 0.55, 9.44], [3.35, 10.49, 8.66], [0.26, 7.56, 5.12], [1.97, 7.74, 2.99], [2.52, 8.99, 6.65], [2.71, 3.69, 2.86], [5.89, 1.4, 3.45], [6.7, 3.29, 9.81], [8.74, 2.83, 0.28], [8.59, 7.74, 9.51], [1.2, 0.37, 9.82], [0.34, 6.33, 1.75], [0.44, 8.63, 8.31], [4.45, 10.45, 1.45], [4.66, 5.16, 10.1], [3.74, 5.86, 3.36], [9.54, 1.15, 5.28], [10.8, 1.47, 1.43], [7.96, 1.47, 8.11], [8.55, 5.48, 10.77], [1.92, 0.14, 1.32], [6.36, 7.07, 10.83], [9.03, 5.63, 4.98], [2.86, 7.5, 8.91], [5.09, 8.89, 9.62], [5.16, 7.29, 7.53], [3.64, 2.66, 9.01], [10.04, 6.48, 7.44], [1.47, 6.06, 6.79], [4.31, 8.03, 1.92], [2.56, 2.58, 0.35], [3.52, 1.47, 2.77], [10.55, 1.13, 7.67], [2.34, 1.71, 6.72], [8.76, 4.8, 2.25], [0.93, 1.66, 3.81], [2.36, 8.7, 0.35], [7.83, 10.94, 3.22], [4.26, 3.22, 5.13], [0.94, 5.14, 4.17], [8.58, 7.43, 2.9], [6.66, 1.18, 0.84], [0.42, 10.07, 5.81], [5.18, 3.63, 1.62], [0.59, 3.8, 1.81], [4.61, 4.57, 7.28], [7.5, 9.62, 8.31], [6.3, 8.97, 3.37], [7.19, 0.4, 5.74], [10.66, 3.79, 6.26], [1.8, 10.08, 3.71], [2.73, 5.45, 0.76], [7.93, 2.94, 5.96], [7.44, 5.66, 7.95], [9.43, 3.77, 8.58], [1.89, 4.96, 9.13], [5.2, 1.52, 7.08], [7.2, 9.57, 0.73], [10.79, 6.29, 9.83], [9.21, 0.48, 10.31], [10.52, 9.25, 0.58], [10.0, 9.87, 3.37], [6.33, 6.13, 2.49]], "Ta": [[3.99, 8.91, 7.88], [2.76, 9.36, 1.96], [8.23, 9.02, 3.8], [3.85, 2.7, 6.95], [9.51, 2.49, 7.08], [4.56, 2.99, 3.24], [10.89, 5.59, 5.63], [6.52, 0.16, 7.48], [1.78, 2.1, 2.14], [7.66, 5.41, 3.67], [7.51, 1.69, 10.04], [10.88, 0.19, 4.38], [3.1, 4.13, 10.19], [1.85, 5.59, 2.49], [9.11, 5.56, 9.01], [6.27, 10.82, 2.05], [4.96, 7.23, 3.54], [5.91, 5.79, 6.9], [10.84, 0.03, 0.12], [6.95, 8.67, 10.08], [7.6, 1.81, 4.47], [1.11, 6.83, 8.48], [1.81, 8.56, 4.86], [9.73, 3.19, 1.75]], "Y": [[9.71, 7.23, 0.83], [9.38, 8.64, 7.51], [3.52, 0.71, 10.46], [4.05, 7.2, 10.81], [1.39, 10.89, 7.67], [6.51, 4.84, 0.38]]}}, "density": {"method": "The volume that VASP's r²SCAN+rVV10 gave after the learned potential's quench.", "known_error": "It was 4% from the measured density (root mean square) in 45 oxide glasses and dense films.", "g_per_cm3": 7.53}, "thermal_conductivity": {"method": "Calculated by the harmonic theory of Allen and Feldman, in r²SCAN+rVV10 without spin, by our plane-wave PAW DFT code. That relaxed the cell's atoms again at its volume, to 0.003 eV/Å, and found its force constants by perturbation theory, at 500 eV and Γ. They were interpolated to 4×4×4 wavevectors, with the long-ranged forces of the Born charges. A mode's diffusivity sums its couplings to the others by the heat flux, and we gave that sum's delta function a Gaussian's standard deviation of 1.1 meV, which is four spacings of the lower half of the modes. The modes have Bose–Einstein statistics, and the structure is frozen at every temperature. Anharmonicity, the long free paths of sound waves, any electrons' heat and a film's interfaces are left out.", "known_error": "It usually reads low, and it failed its check on films. For about 55 bulk oxide glasses at room temperature, it gave a median 0.8 of the measured value, and 0.65 to 1.1 for eight in ten. About a quarter of those were measured as diffusivities, which we multiplied by our own heat capacities. For 19 oxide and nitride films the median was 0.8 too, but that range was 0.5 to 1.6, and it predicted the changes between one laboratory's films no better than assuming none. In–Zn and In–Ga–Zn oxides read 0.45 to 0.75, and no oxide of Hf or Zr could be checked. Other temperatures are nearly unchecked, and the cold values can be much lower still, as Si₃N₄'s was at 100 K.", "at_300_k_w_per_m_k": 0.789, "along_x_y_and_z_at_300_k_w_per_m_k": [0.798, 0.806, 0.764], "by_temperature_w_per_m_k": {"100 K": 0.421, "150 K": 0.565, "200 K": 0.665, "250 K": 0.737, "300 K": 0.789, "400 K": 0.858, "500 K": 0.898, "600 K": 0.922}}, "dielectric_response": {"method": "Perturbation theory in r²SCAN+rVV10 by our DFT code, on a shifted 2×2×2 mesh, with the ions' part from the harmonic modes at Γ. One soft mode can dominate that part in a cell.", "known_error": "These weren't themselves checked against measurements. In 356 oxide cells both constants were a median 2% above those of a method in VASP, whose static constant erred by about 25% against measured oxides. That one was 1.6 to 1.8 times too high for five of nine films with much La or Zr, and only 0.4 to 0.6 of the four highest measured constants, those of Nb₂O₅, SrTa₂O₆, LaLuO₃ and a bismuth borate.", "electronic_dielectric_constant": 4.38, "static_dielectric_constant": 20.4, "mean_born_charges_e": {"O": -2.49, "Ta": 6.1, "Y": 4.23}}, "run_times": ["r²SCAN+rVV10 relaxation, perturbation theory with a field and Allen–Feldman sums in our DFT code (99 atoms): 537 s on 16 vCPUs (AMD EPYC)."]}